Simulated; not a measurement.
{"formula": "YTi6Ge4", "space_group": "R-3m", "property": "magnetic moments under pressure", "method": {"name": "r²SCAN, from cells of slightly less and more volume with the shape and atoms relaxed, at 0 K", "program": "dft", "known_error": "In our tests of r²SCAN on three strongly magnetic metals, the net moment's fall with pressure was within 12% of the measured one in two of them, but three times too small in YFe₂, and in 29 crystals whose d ln m/d ln V was 1 or more, another meta-GGA found no magnetic order in half, and typically differed by a factor of two in the rest."}, "notes": ["The remaining notes are on the crystal's structure and ground state.", "r²SCAN can give a metal moments that are too large, or that the real one lacks, and can choose the wrong order."], "values": {"log_moment_slope_with_log_volume": 1.74, "hydrostatic_bulk_modulus_GPa": 115}, "structure": {"cell": {"a": 5.583, "c": 21.337}, "sites": [["Y", "3a", 0, 0, 0], ["Ti", "18h", 0.1644, 0.8356, 0.4359], ["Ge", "6c", 0, 0, 0.1298], ["Ge", "6c", 0, 0, 0.3328]], "relaxed_in": "r²SCAN", "starting_structure": "a calculated one from the Open Quantum Materials Database"}, "ground_state": {"method": "r²SCAN", "program": "dft", "energy_above_hull_meV_per_atom": 100, "magnetic_order": "ferromagnetic"}, "notes_on_the_results": {"notes": ["With 2% less and more volume (steps of 0.02 in ln V), and the shape and atoms relaxed, in the same magnetic order, the pressure changes by +2.38 and −2.21 GPa, which is a bulk modulus of 115 GPa. Each 1% of volume changes a by 0.38% and c by 0.25%.", "The integral of the spin density's size, which is 0.62 μB per atom, changes by −3.71% when squeezed and by +3.24% when stretched, so d ln m/d ln V is 1.74. The net moment changes by −0.195 and +0.165 μB per formula unit."]}, "run_times": {"this_property": ["r²SCAN relaxation in a fixed cell, 7 runs (11 atoms, 675 k-points, spin-polarised): from 29 s (2 steps) to 72 s (4 steps) on 16 vCPUs (Intel Xeon), summing to 5.2 min."]}}